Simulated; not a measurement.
{"material": "amorphous Nb₆₁Si₂₆Zr₁₃ oxide", "nominal_atomic_percent": {"Nb": 18.46, "O": 69.74, "Si": 7.87, "Zr": 3.93}, "how_its_cells_were_made": "The learned potential PET-MAD-S 1.6 cooled 6 melts of about 99 atoms (starting temperature 3500 to 4400 K) at 77 to 97 K/ps, with its pressure corrected to DFT's, to 45% of their starting temperature, and then to 300 K in a few ps. VASP, in r²SCAN+rVV10 without spin, then relaxed each glass's atoms and volume at 0 K. Springs kept the hot anions from pairing. So fast a quench leaves more disorder than a real glass has, and the composition may really crystallise or unmix.", "cell": "Number 1 of 6. One cell's values scatter about the glass's.", "atoms_in_the_cell": {"Nb": 18, "O": 69, "Si": 8, "Zr": 4}, "structure": {"method": "A learned potential's quench, last relaxed in r²SCAN+rVV10 by our DFT code.", "cubic_cell_side_angstrom": 11.352, "positions_angstrom": {"Nb": [[3.17, 2.62, 3.24], [3.36, 6.92, 6.12], [5.03, 10.94, 7.59], [10.84, 4.07, 2.77], [9.68, 4.11, 8.53], [0.88, 4.08, 5.96], [4.47, 7.61, 8.88], [3.05, 4.73, 10.82], [9.91, 0.32, 1.44], [2.37, 1.01, 6.47], [8.6, 4.77, 4.97], [8.04, 7.34, 8.83], [4.44, 7.9, 2.15], [1.84, 9.18, 11.25], [7.79, 1.76, 3.23], [5.79, 4.47, 1.48], [10.69, 0.88, 7.42], [6.51, 10.08, 4.05]], "O": [[6.19, 6.86, 9.15], [10.7, 4.27, 4.83], [6.27, 2.3, 10.98], [4.23, 1.53, 7.24], [4.51, 3.94, 3.73], [1.24, 0.97, 7.96], [4.79, 7.84, 6.94], [8.52, 1.69, 1.47], [6.71, 4.78, 11.21], [9.59, 2.28, 7.67], [4.6, 4.86, 6.27], [4.37, 6.52, 4.48], [6.04, 11.09, 0.08], [7.96, 9.35, 4.93], [1.31, 10.88, 5.35], [1.63, 3.5, 3.51], [7.98, 8.69, 10.09], [8.3, 2.75, 4.7], [2.91, 3.89, 9.19], [5.66, 8.17, 0.77], [3.97, 1.18, 10.56], [6.34, 0.63, 3.69], [2.99, 6.56, 2.03], [9.87, 8.36, 8.03], [2.31, 8.38, 5.61], [10.81, 1.22, 11.34], [1.74, 2.46, 11.16], [0.29, 9.09, 10.08], [0.45, 5.76, 2.55], [9.17, 6.56, 4.9], [4.08, 6.13, 10.44], [1.5, 5.53, 0.14], [11.03, 3.37, 9.72], [11.07, 8.82, 5.25], [3.13, 1.41, 4.57], [2.45, 3.06, 6.57], [7.68, 7.6, 7.07], [3.1, 6.5, 8.0], [9.09, 10.28, 0.65], [0.44, 1.87, 5.75], [9.1, 4.59, 2.93], [9.17, 5.85, 9.18], [7.22, 9.66, 2.42], [5.76, 3.79, 8.88], [5.99, 0.64, 8.93], [0.02, 4.54, 7.47], [0.95, 7.93, 1.05], [3.11, 1.43, 1.74], [0.02, 11.0, 2.47], [9.06, 0.24, 3.43], [8.77, 4.57, 6.82], [1.93, 11.1, 0.01], [10.74, 2.16, 3.1], [5.68, 6.07, 2.27], [4.98, 8.99, 3.65], [3.01, 8.48, 10.06], [10.31, 10.89, 8.7], [8.27, 3.38, 9.59], [4.02, 3.9, 0.94], [5.96, 10.63, 6.08], [3.25, 10.7, 7.0], [6.73, 5.08, 4.74], [1.91, 5.58, 5.67], [5.05, 9.47, 8.83], [0.84, 9.43, 7.54], [11.04, 3.68, 0.93], [3.26, 9.09, 1.39], [9.97, 11.31, 5.99], [6.64, 3.17, 2.45]], "Si": [[1.45, 6.47, 1.52], [0.1, 2.67, 11.09], [5.12, 5.09, 4.73], [5.58, 0.93, 10.47], [6.78, 3.57, 10.1], [1.06, 9.36, 5.93], [10.98, 9.39, 8.64], [2.68, 1.16, 0.19]], "Zr": [[10.98, 0.51, 4.26], [4.18, 3.51, 7.71], [7.16, 9.53, 0.39], [9.24, 8.25, 5.88]]}}, "density": {"method": "The volume that VASP's r²SCAN+rVV10 gave after the learned potential's quench.", "known_error": "It was 4% from the measured density (root mean square) in 45 oxide glasses and dense films.", "g_per_cm3": 3.82}, "thermal_conductivity": {"method": "Calculated by the harmonic theory of Allen and Feldman, in r²SCAN+rVV10 without spin, by our plane-wave PAW DFT code. That relaxed the cell's atoms again at its volume, to 0.003 eV/Å, and found its force constants by perturbation theory, at 500 eV and Γ. They were interpolated to 4×4×4 wavevectors, with the long-ranged forces of the Born charges. A mode's diffusivity sums its couplings to the others by the heat flux, and we gave that sum's delta function a Gaussian's standard deviation of 1.2 meV, which is four spacings of the lower half of the modes. The modes have Bose–Einstein statistics, and the structure is frozen at every temperature. Anharmonicity, the long free paths of sound waves, any electrons' heat and a film's interfaces are left out.", "known_error": "It usually reads low, and it failed its check on films. For about 55 bulk oxide glasses at room temperature, it gave a median 0.8 of the measured value, and 0.65 to 1.1 for eight in ten. About a quarter of those were measured as diffusivities, which we multiplied by our own heat capacities. For 19 oxide and nitride films the median was 0.8 too, but that range was 0.5 to 1.6, and it predicted the changes between one laboratory's films no better than assuming none. In–Zn and In–Ga–Zn oxides read 0.45 to 0.75, and no oxide of Hf or Zr could be checked. Other temperatures are nearly unchecked, and the cold values can be much lower still, as Si₃N₄'s was at 100 K.", "at_300_k_w_per_m_k": 0.713, "along_x_y_and_z_at_300_k_w_per_m_k": [0.727, 0.691, 0.721], "by_temperature_w_per_m_k": {"100 K": 0.392, "150 K": 0.517, "200 K": 0.602, "250 K": 0.665, "300 K": 0.713, "400 K": 0.779, "500 K": 0.819, "600 K": 0.845}}, "dielectric_response": {"method": "Perturbation theory in r²SCAN+rVV10 by our DFT code, on a shifted 2×2×2 mesh, with the ions' part from the harmonic modes at Γ. One soft mode can dominate that part in a cell.", "known_error": "These weren't themselves checked against measurements. In 356 oxide cells both constants were a median 2% above those of a method in VASP, whose static constant erred by about 25% against measured oxides. That one was 1.6 to 1.8 times too high for five of nine films with much La or Zr, and only 0.4 to 0.6 of the four highest measured constants, those of Nb₂O₅, SrTa₂O₆, LaLuO₃ and a bismuth borate.", "electronic_dielectric_constant": 3.69, "static_dielectric_constant": 12.9, "mean_born_charges_e": {"Nb": 5.66, "O": -2.23, "Si": 3.97, "Zr": 5.15}}, "run_times": ["r²SCAN+rVV10 relaxation, perturbation theory with a field and Allen–Feldman sums in our DFT code (99 atoms): 607 s on 16 vCPUs (AMD EPYC)."]}